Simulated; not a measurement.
{"material": "amorphous Al₅₂Ca₃₉Ge₉ oxide", "family": "silicate glasses and oxynitrides", "design": {"base": "Al", "second": "Ge", "second_percent": 9, "third": "Ca", "third_percent": 39, "fourth": null, "fourth_percent": 0, "nitrogen": 0}, "nominal_atomic_percent": {"Al": 22.13, "Ca": 16.6, "Ge": 3.83, "O": 57.45}, "method": "One cell of this glass, which learned potentials quenched from the melt and DFT then relaxed. One cell's values scatter about the glass's. Springs kept the hot anions from pairing. So fast a quench leaves more disorder than a real glass has, and the composition may really crystallise or unmix. VASP then calculated the cells in r²SCAN+rVV10 at one k-point, without spin. A cell counts as relaxed if no force is over 0.15 eV/Å. A learned potential proposes how the ions follow a strain or a field, and directions in which it slides are pinned. That can leave one cell's modulus a fifth too high. The moduli are Voigt's averages, an upper bound. Neighbours are counted within 1.32 times the cation's usual distance to its three nearest anions, and their means are over the cations. The mean bond length averages each kind of bond's median. The formation energy is from the elements' crystals and molecules, whose runs had their own cutoff and k-meshes, with no correction. The electrons' responses are plain r²SCAN's. The spectrum is of independent electrons on a finer mesh, with the empty bands raised by HSE06's shift. Tauc's line is fitted where α is 30,000 to 200,000 per cm, and no gap is given where it ends well below the cells' lowest transitions. The index is at 633 nm, from ε∞ in a finite field, with that spectrum's dispersion.", "check_against_measurements": {"summary": "Against measurements on dense films and bulk glasses of oxides and oxynitrides, this method's mean error, and its root-mean-square error in a change, were: density 1% low and 5% (45 cases); Young's modulus 18% low and 21% (29 cases); index 1% high and 3% (34 cases); dielectric constant κ 3% low and 37% (76 cases); Tauc gap 13% low and 23% (31 cases, and 1 with no value). Over amorphous materials of all sorts, they were 1% high and 2% for 50 bond lengths, and 1% high and 13% for 53 coordination numbers. No formation energy or thermal conductivity was compared.", "properties": {"density": {"bar": "met", "least_change_taken_as_resolved": "12%"}, "Young's modulus": {"bar": "missed, with an error in a change of 21% (23% among films), against a bar of 11% and 64% for predicting no change", "least_change_taken_as_resolved": "26%"}, "refractive index": {"bar": "missed, with an error in a change of 4.1% among films, against a bar of 3.5% and 19% for predicting no change", "least_change_taken_as_resolved": "7%"}, "dielectric constant κ": {"bar": "missed, with an error in a change of 37% (45% among films), against a bar of 15% and 90% for predicting no change", "least_change_taken_as_resolved": "57%"}, "Tauc gap": {"bar": "missed, with an error in a change of 23%, against a bar of 9% and 39% for predicting no change", "least_change_taken_as_resolved": "26%"}, "mean bond length": {"bar": "missed, with an error in a change of 2.7% among films, against a bar of 2% and 22% for predicting no change", "least_change_taken_as_resolved": "4%"}, "mean coordination number": {"bar": "missed, with an error in a change of 13% (15% among films), against a bar of 10% and 69% for predicting no change", "least_change_taken_as_resolved": "17%"}}}, "atoms_in_the_cell": {"Al": 22, "Ca": 17, "Ge": 3, "O": 56}, "density_g_per_cm3": 3.039, "youngs_modulus_gpa": 90.263, "mean_coordination": 4.762, "mean_bond_length_angstrom": 2.048, "formation_energy_ev_per_atom": -3.134, "bulk_modulus_gpa": 77.483, "shear_modulus_gpa": 34.561, "failures": [], "structure_from_the_learned_potential": {"cubic_cell_side_angstrom": 10.92, "positions_angstrom": {"Al": [[4.909, 4.107, 3.449], [0.798, 5.249, 0.618], [3.395, 9.118, 8.741], [8.67, 7.101, 3.633], [6.071, 10.696, 10.132], [8.738, 0.133, 8.565], [8.432, 8.511, 9.598], [6.358, 1.77, 7.124], [7.496, 2.32, 10.161], [1.38, 6.513, 5.586], [9.853, 1.895, 1.228], [4.811, 8.866, 1.2], [6.36, 8.218, 4.011], [5.5, 7.005, 9.39], [1.991, 8.067, 0.145], [3.03, 0.966, 7.092], [10.165, 7.871, 1.319], [3.843, 8.75, 4.463], [2.194, 2.707, 1.588], [3.08, 0.656, 4.001], [10.64, 4.53, 3.39], [6.214, 6.4, 1.636]], "Ca": [[5.97, 9.066, 7.204], [8.08, 10.003, 1.678], [0.894, 6.439, 8.555], [2.807, 5.765, 2.852], [8.961, 7.355, 6.939], [3.986, 2.673, 9.269], [0.137, 1.25, 4.085], [8.666, 10.166, 5.267], [4.252, 6.036, 6.404], [9.03, 5.659, 10.334], [8.36, 3.887, 5.308], [0.732, 8.848, 4.117], [1.691, 10.891, 1.046], [5.012, 1.675, 1.346], [1.962, 3.536, 5.777], [0.471, 9.671, 7.461], [0.342, 2.298, 9.406]], "Ge": [[7.68, 3.809, 2.071], [5.81, 0.224, 4.553], [6.963, 4.594, 8.054]], "O": [[7.436, 5.262, 1.119], [5.264, 7.802, 5.333], [0.913, 5.629, 4.17], [4.72, 1.38, 7.444], [2.648, 7.49, 4.819], [8.727, 8.216, 0.395], [4.623, 10.207, 5.428], [4.768, 1.18, 3.565], [0.609, 1.979, 0.747], [5.436, 7.338, 0.292], [9.63, 0.577, 2.359], [7.072, 2.541, 1.062], [4.824, 8.493, 2.927], [6.702, 3.652, 3.546], [0.211, 7.582, 6.295], [5.882, 1.519, 10.08], [2.057, 5.537, 6.859], [5.843, 10.262, 0.915], [6.429, 3.49, 6.802], [5.455, 5.349, 8.623], [9.81, 7.544, 9.007], [8.283, 5.293, 7.18], [7.802, 10.224, 9.909], [3.921, 4.423, 4.845], [7.208, 7.445, 2.651], [2.205, 2.297, 7.962], [4.298, 7.64, 8.248], [3.789, 3.45, 2.227], [1.89, 8.348, 9.331], [5.072, 5.691, 2.679], [9.425, 3.443, 2.166], [2.155, 6.385, 0.573], [6.962, 0.982, 5.636], [2.674, 10.245, 7.61], [7.078, 7.581, 8.902], [2.045, 1.407, 2.809], [3.27, 9.202, 0.514], [10.769, 10.408, 5.344], [0.676, 8.811, 1.035], [10.36, 6.15, 1.241], [3.073, 1.89, 0.212], [7.615, 3.975, 9.542], [7.686, 1.511, 8.261], [10.586, 3.297, 4.712], [7.922, 7.921, 5.019], [9.122, 1.838, 10.558], [10.435, 0.33, 8.629], [9.111, 5.455, 3.845], [9.757, 8.301, 2.982], [2.466, 1.327, 5.464], [1.159, 4.197, 2.01], [2.671, 9.906, 3.681], [0.274, 4.706, 9.964], [6.886, 10.005, 3.752], [8.381, 9.649, 7.465], [4.967, 9.866, 9.135]]}}, "structure_relaxed_by_dft": {"cubic_cell_side_angstrom": 10.928, "positions_angstrom": {"Al": [[4.903, 4.099, 3.458], [0.805, 5.256, 0.633], [3.402, 9.114, 8.727], [8.66, 7.09, 3.639], [6.082, 10.686, 10.125], [8.727, 0.117, 8.492], [8.42, 8.492, 9.678], [6.379, 1.785, 7.104], [7.511, 2.308, 10.168], [1.343, 6.535, 5.589], [9.867, 1.912, 1.237], [4.824, 8.867, 1.217], [6.354, 8.202, 4.012], [5.495, 7.006, 9.395], [2.003, 8.079, 0.171], [3.054, 0.966, 7.1], [10.163, 7.883, 1.346], [3.856, 8.747, 4.494], [2.199, 2.705, 1.601], [3.075, 0.652, 4.001], [10.646, 4.575, 3.376], [6.213, 6.386, 1.628]], "Ca": [[5.996, 9.047, 7.189], [8.084, 10.063, 1.696], [0.869, 6.475, 8.557], [2.811, 5.778, 2.877], [8.953, 7.393, 6.97], [3.995, 2.66, 9.293], [0.141, 1.279, 4.091], [8.702, 10.139, 5.18], [4.217, 6.043, 6.407], [9.046, 5.623, 10.35], [8.387, 3.897, 5.315], [0.756, 8.833, 4.067], [1.704, 10.916, 1.006], [5.026, 1.656, 1.355], [1.962, 3.517, 5.835], [0.481, 9.727, 7.399], [0.327, 2.299, 9.407]], "Ge": [[7.691, 3.814, 2.089], [5.827, 0.213, 4.562], [6.988, 4.603, 8.058]], "O": [[7.44, 5.255, 1.107], [5.268, 7.776, 5.339], [0.839, 5.797, 4.093], [4.74, 1.4, 7.435], [2.656, 7.498, 4.879], [8.713, 8.255, 0.456], [4.666, 10.189, 5.462], [4.764, 1.152, 3.567], [0.617, 1.995, 0.75], [5.434, 7.337, 0.292], [9.625, 0.614, 2.392], [7.094, 2.527, 1.08], [4.825, 8.489, 2.942], [6.697, 3.647, 3.563], [0.195, 7.601, 6.345], [5.897, 1.502, 10.101], [2.002, 5.528, 6.85], [5.872, 10.246, 0.904], [6.457, 3.509, 6.787], [5.474, 5.359, 8.621], [9.793, 7.548, 9.063], [8.332, 5.299, 7.204], [7.812, 10.216, 9.856], [3.885, 4.433, 4.838], [7.199, 7.418, 2.659], [2.221, 2.286, 7.981], [4.297, 7.633, 8.242], [3.791, 3.423, 2.241], [1.911, 8.358, 9.363], [5.065, 5.67, 2.662], [9.449, 3.461, 2.171], [2.16, 6.393, 0.599], [6.991, 1.009, 5.61], [2.681, 10.259, 7.615], [7.078, 7.593, 8.926], [2.034, 1.384, 2.806], [3.272, 9.211, 0.567], [10.808, 10.406, 5.29], [0.675, 8.815, 1.062], [10.365, 6.16, 1.244], [3.086, 1.882, 0.222], [7.615, 3.966, 9.554], [7.681, 1.519, 8.264], [10.656, 3.358, 4.722], [7.912, 7.901, 5.026], [9.142, 1.848, 10.577], [10.422, 0.358, 8.567], [9.076, 5.433, 3.824], [9.74, 8.312, 3.008], [2.479, 1.324, 5.474], [1.169, 4.205, 2.032], [2.691, 9.903, 3.721], [0.276, 4.716, 9.983], [6.887, 9.991, 3.742], [8.362, 9.692, 7.359], [4.967, 9.858, 9.139]]}}, "run_times": ["melt and quench on the learned potential PET-MAD-S 1.6 (with VASP's single points, to correct its pressure), 6 runs (98 to 101 atoms): 3,943 to 7,319 s each on 4 vCPUs (AMD EPYC, Intel Xeon).", "r²SCAN+rVV10 relaxation in VASP, 6 runs (98 to 101 atoms): 380 to 1,395 s each on 16 vCPUs (AMD EPYC, Intel Xeon).", "r²SCAN response to a field in VASP, 4 runs (99 to 101 atoms): 1,224 to 2,472 s each on 16 vCPUs (AMD EPYC, Intel Xeon).", "r²SCAN+rVV10 force constants in VASP, 4 runs (99 to 101 atoms): 1,321 to 1,486 s each on 16 vCPUs (AMD EPYC).", "r²SCAN+rVV10 elastic constants in VASP, 5 runs (98 to 101 atoms): 1,530 to 2,615 s each on 16 vCPUs (AMD EPYC, Intel Xeon).", "HSE06 levels in VASP, 4 runs (99 to 101 atoms): 141 to 243 s each on 16 vCPUs (AMD EPYC).", "r²SCAN optical spectrum in VASP, 4 runs (99 to 101 atoms): 623 to 701 s each on 16 vCPUs (AMD EPYC, Intel Xeon).", "r²SCAN+rVV10 elastic constants in VASP, with no result: 1,983 s on 16 vCPUs (AMD EPYC)."]}